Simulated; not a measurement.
{"formula": "Tl2UF6", "space_group": "Immm", "property": "band gap", "method": {"name": "HSE06, without phonons or spin–orbit coupling", "program": "dft", "known_error": "We have no test on such magnets, and in our tests on four magnetic dioxides of actinides HSE06 missed the measured gap by 0.3 eV on average."}, "notes": ["The least direct gap is taken within one spin.", "Spin–orbit coupling, which is left out, may narrow this gap.", "In our tests on 202 insulators with thallium, it took 0.15 eV off the gap in the median, and up to 1.0.", "Coordinates of k are in the reciprocal axes of the conventional cell.", "The remaining notes are on the crystal's structure and ground state.", "The ground state's moments on uranium are the spins alone, without the orbital moments that spin–orbit coupling brings. The real moments on uranium, and their order, may be quite different, or they may vanish.", "r²SCAN+U can choose the wrong magnetic order, or give one to a crystal that really has none."], "caution": "The crystal's structure or ground state is in some doubt; see the notes after the results.", "structure": {"cell": {"a": 4.147, "b": 6.436, "c": 12.829}, "sites": [["Tl", "4i", 0, 0, 0.3336], ["U", "2a", 0, 0, 0], ["F", "4h", 0, 0.309, 0.5], ["F", "8l", 0, 0.2164, 0.1341]], "relaxed_in": "r²SCAN+U (U = 1 eV on uranium)", "starting_structure": "a calculated one, made by putting other elements into a structure from the Materials Project or the Crystallography Open Database and relaxing it with the learned potential PET-OMat"}, "values": {"band_gap_eV": 3.4, "gap_type": "indirect, but nearly direct", "valence_top_at": "Γ", "conduction_bottom_at": "zone-boundary point k = (0, 0.5, 0.5)", "least_direct_gap_eV": 3.42, "least_direct_gap_at": "Γ", "band_gap_with_spin_orbit_eV": null, "sizes_of_the_largest_moments_within_atomic_spheres_μB": {"U": 1.69}}, "ground_state": {"method": "r²SCAN+U", "program": "dft", "energy_above_hull_meV_per_atom": 6, "band_gap_eV": 1.89, "band_gap_with_spin_orbit_eV": 1.68, "magnetic_order": "ferromagnetic", "kind_of_order_is_decided_in_this_method": false}, "notes_on_the_results": {"notes": ["Both edges belong to the majority spin.", "HSE06 with spin–orbit coupling isn't set up here for magnets. The change that the coupling makes in r²SCAN+U would leave a gap of 3.19 eV, but what it does to this partly filled shell there needn't hold in HSE06.", "The remaining notes are on the crystal's structure and ground state.", "The magnetic order is undecided, since the lowest states are too close to rank with confidence."]}, "run_times": {"this_property": ["HSE06 single point with band energies, 2 runs (9 atoms, 48 k-points, bands at 3 k-points, spin-polarised): 87 s each on 16 vCPUs (AMD EPYC).", "PBEsol+U single point, 2 runs (9 atoms, 16 k-points, spin-polarised): 4 to 6 s each on 4 vCPUs (AMD EPYC).", "PBEsol+U search for the lowest filling of the orbitals (9 atoms, 16 k-points, spin-polarised, light settings): 15 s on 4 vCPUs (AMD EPYC).", "Together these used 48 vCPU-minutes."]}}